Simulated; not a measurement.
{"material": "amorphous Al₀.₈Ta₀.₂O₁.₀₃N₀.₄₄ on 4H-SiC", "family": "amorphous insulators on GaN and silicon carbide", "design": {"channel": "4H-SiC", "host": "Al", "guest": "Ta", "share": 0.2, "nitrogen": 0.3}, "what": "one periodic stack of amorphous Al₀.₈Ta₀.₂O₁.₀₃N₀.₄₄ and 4H-SiC(0001), with two interfaces", "formula": "Al36Ta9C120H24N23O54Si120", "method": "Quenched from the melt with the learned potential PET-MAD, and partly relaxed in r²SCAN with the channel's inner planes held. The barriers use this stack's line-up, HSE06 edges for the channel, and dielectric-dependent PBE0 edges for the vibrating glass. The channel is two mirrored halves, whose backs are capped with hydrogen and face each other across a gap.", "check_against_measurements": {"summary": "Barriers for holes were compared with 18 photoemission values from three groups, mostly of simple oxides on GaN. A change of insulator within one group's values was 0.63 eV off, against 1.03 eV for predicting no change, but among the metal oxides alone it was hardly better than predicting no change. Barriers for electrons failed the same check (1.6 eV off, no better than no change), and oxynitrides, the interface's own dipole and the other properties are unchecked.", "properties": {"barrier for holes": {"bar": "missed, with an error in a change of 0.63 eV, where 0.5 was allowed and predicting no change gives 1.03", "least_change_taken_as_resolved": "0.65 eV"}}, "failed": {"barrier for electrons": "an error in a change of 1.63 eV, against a bar of 0.50 and 1.60 for predicting no change"}}, "known_limit": "Against 12 measured cases on GaN and SiC, ten of this method's conduction edges were within about 0.8 eV, as often high as low. MgO's was about 3 eV too low, and that of an oxide of Al and Ti 1.5 eV too high. So a change in the barrier for electrons between insulators was no better than predicting none.", "caveats": ["By our own rule, a cell is partly crystallised if its cations' strongest Bragg peak is over half a perfect crystal's. Glassy ones have 0.15 to 0.4 of it, and some lie between.", "The hybrid's gaps of these glasses can miss those of real films by about 2 eV either way. Silica's is 9.9 eV against a measured 8.9 (Afanas'ev and Stesmans, 2000), and MgO's barriers on GaN are 2.3 eV for holes and 0.1 for electrons, against a measured 1.2 and 2.8 (Supardan and colleagues, 2019)."], "against_photoemission": "This very pair wasn't compared. In the check's Al₂O₃ on 4H-SiC, the insulator's conduction edge over the channel's valence edge is 0.82 eV below one group's measured value, and the barrier for holes is 0.71 eV above one group's measured value. Nitrogen moves the valence edge, and this design may miss by another amount.", "quench_ps": 13.8, "partly_crystallised": false, "strongest_bragg_peak_of_the_cations": 0.222, "barriers_ev": {"electrons": 0.679, "holes": 1.289}, "r2scan_gap_at_one_k_point_ev": 1.771, "largest_force_left_ev_angstrom": 0.064, "structure_from_learned_potential": {"lattice_angstrom": [[9.228, 5.328, 0.0], [-9.228, 5.328, 0.0], [0.0, 0.0, 44.748]], "sites_fractional": [["Si", 0.0039, 0.5097, 0.6141], ["Si", 0.1675, 0.8377, 0.6118], ["Si", 0.0016, 0.0037, 0.6121], ["Si", 0.1683, 0.3393, 0.6139], ["Si", 0.333, 0.6684, 0.6142], ["Si", 0.3334, 0.1689, 0.6115], ["Si", 0.4977, 0.4997, 0.6129], ["Si", 0.6674, 0.8381, 0.6122], ["Si", 0.5059, 0.0043, 0.6115], ["Si", 0.6705, 0.3401, 0.6128], ["Si", 0.8338, 0.6719, 0.6116], ["Si", 0.8367, 0.1758, 0.6126], ["C", 0.1693, 0.672, 0.5988], ["C", 0.3362, 0.0033, 0.5989], ["C", 0.1667, 0.1707, 0.5986], ["C", 0.3343, 0.5029, 0.5988], ["C", 0.5, 0.8341, 0.5987], ["C", 0.5008, 0.3354, 0.5985], ["C", 0.6645, 0.6687, 0.599], ["C", 0.8352, 0.0058, 0.5989], ["C", 0.67, 0.1727, 0.5981], ["C", 0.837, 0.5061, 0.5983], ["C", 0.0012, 0.8383, 0.5977], ["C", 0.003, 0.3409, 0.5993], ["Si", 0.1668, 0.6671, 0.5565], ["Si", 0.3338, 0.0004, 0.5562], ["Si", 0.1663, 0.1676, 0.5562], ["Si", 0.3333, 0.5004, 0.5566], ["Si", 0.4996, 0.8327, 0.5563], ["Si", 0.5002, 0.3338, 0.5562], ["Si", 0.6657, 0.6666, 0.5563], ["Si", 0.8338, 0.0012, 0.5563], ["Si", 0.6676, 0.1681, 0.5561], ["Si", 0.8344, 0.501, 0.5563], ["Si", 0.0, 0.8339, 0.5559], ["Si", 0.0006, 0.335, 0.5567], ["C", 0.1667, 0.5, 0.5422], ["C", 0.3333, 0.8333, 0.5422], ["C", 0.1667, 1.0, 0.5422], ["C", 0.3333, 0.3333, 0.5422], ["C", 0.5, 0.6667, 0.5422], ["C", 0.5, 0.1667, 0.5422], ["C", 0.6667, 0.5, 0.5422], ["C", 0.8333, 0.8333, 0.5422], ["C", 0.6667, 1.0, 0.5422], ["C", 0.8333, 0.3333, 0.5422], ["C", 0.0, 0.6667, 0.5422], ["C", 0.0, 0.1667, 0.5422], ["Si", 0.1667, 0.5, 0.4999], ["Si", 0.3333, 0.8333, 0.4999], ["Si", 0.1667, 1.0, 0.4999], ["Si", 0.3333, 0.3333, 0.4999], ["Si", 0.5, 0.6667, 0.4999], ["Si", 0.5, 0.1667, 0.4999], ["Si", 0.6667, 0.5, 0.4999], ["Si", 0.8333, 0.8333, 0.4999], ["Si", 0.6667, 1.0, 0.4999], ["Si", 0.8333, 0.3333, 0.4999], ["Si", 0.0, 0.6667, 0.4999], ["Si", 0.0, 0.1667, 0.4999], ["C", 0.1667, 0.6667, 0.4858], ["C", 0.3333, 0.0, 0.4858], ["C", 0.1667, 0.1667, 0.4858], ["C", 0.3333, 0.5, 0.4858], ["C", 0.5, 0.8333, 0.4858], ["C", 0.5, 0.3333, 0.4858], ["C", 0.6667, 0.6667, 0.4858], ["C", 0.8333, 0.0, 0.4858], ["C", 0.6667, 0.1667, 0.4858], ["C", 0.8333, 0.5, 0.4858], ["C", 0.0, 0.8333, 0.4858], ["C", 0.0, 0.3333, 0.4858], ["Si", 0.1667, 0.6667, 0.4436], ["Si", 0.3333, 0.0, 0.4436], ["Si", 0.1667, 0.1667, 0.4436], ["Si", 0.3333, 0.5, 0.4436], ["Si", 0.5, 0.8333, 0.4436], ["Si", 0.5, 0.3333, 0.4436], ["Si", 0.6667, 0.6667, 0.4436], ["Si", 0.8333, 0.0, 0.4436], ["Si", 0.6667, 0.1667, 0.4436], ["Si", 0.8333, 0.5, 0.4436], ["Si", 0.0, 0.8333, 0.4436], ["Si", 0.0, 0.3333, 0.4436], ["C", 1.0, 0.5, 0.4297], ["C", 0.1667, 0.8333, 0.4297], ["C", 0.0, 0.0, 0.4297], ["C", 0.1667, 0.3333, 0.4297], ["C", 0.3333, 0.6667, 0.4297], ["C", 0.3333, 0.1667, 0.4297], ["C", 0.5, 0.5, 0.4297], ["C", 0.6667, 0.8333, 0.4297], ["C", 0.5, 1.0, 0.4297], ["C", 0.6667, 0.3333, 0.4297], ["C", 0.8333, 0.6667, 0.4297], ["C", 0.8333, 0.1667, 0.4297], ["Si", 1.0, 0.5, 0.3873], ["Si", 0.1667, 0.8333, 0.3873], ["Si", 0.0, 0.0, 0.3873], ["Si", 0.1667, 0.3333, 0.3873], ["Si", 0.3333, 0.6667, 0.3873], ["Si", 0.3333, 0.1667, 0.3873], ["Si", 0.5, 0.5, 0.3873], ["Si", 0.6667, 0.8333, 0.3873], ["Si", 0.5, 1.0, 0.3873], ["Si", 0.6667, 0.3333, 0.3873], ["Si", 0.8333, 0.6667, 0.3873], ["Si", 0.8333, 0.1667, 0.3873], ["C", 0.1667, 0.6667, 0.3732], ["C", 0.3333, 0.0, 0.3732], ["C", 0.1667, 0.1667, 0.3732], ["C", 0.3333, 0.5, 0.3732], ["C", 0.5, 0.8333, 0.3732], ["C", 0.5, 0.3333, 0.3732], ["C", 0.6667, 0.6667, 0.3732], ["C", 0.8333, 0.0, 0.3732], ["C", 0.6667, 0.1667, 0.3732], ["C", 0.8333, 0.5, 0.3732], ["C", 0.0, 0.8333, 0.3732], ["C", 0.0, 0.3333, 0.3732], ["H", 0.1667, 0.6667, 0.3493], ["H", 0.3333, 0.0, 0.3493], ["H", 0.1667, 0.1667, 0.3493], ["H", 0.3333, 0.5, 0.3493], ["H", 0.5, 0.8333, 0.3493], ["H", 0.5, 0.3333, 0.3493], ["H", 0.6667, 0.6667, 0.3493], ["H", 0.8333, 0.0, 0.3493], ["H", 0.6667, 0.1667, 0.3493], ["H", 0.8333, 0.5, 0.3493], ["H", 0.0, 0.8333, 0.3493], ["H", 0.0, 0.3333, 0.3493], ["Si", 0.004, 0.5041, 0.0009], ["Si", 0.1695, 0.8391, 1.0], ["Si", 0.004, 0.003, 0.0021], ["Si", 0.177, 0.3376, 0.9969], ["Si", 0.3377, 0.6722, 0.0001], ["Si", 0.3382, 0.1687, 0.9989], ["Si", 0.5029, 0.5042, 0.9991], ["Si", 0.6681, 0.8343, 0.0006], ["Si", 0.5037, 0.0033, 0.0016], ["Si", 0.6695, 0.3357, 0.9999], ["Si", 0.8365, 0.6679, 0.9991], ["Si", 0.8349, 0.1697, 0.0005], ["C", 0.1697, 0.671, 0.0139], ["C", 0.3369, 0.0033, 0.0146], ["C", 0.1715, 0.1703, 0.0136], ["C", 0.337, 0.5032, 0.0133], ["C", 0.5041, 0.8365, 0.0153], ["C", 0.5034, 0.3374, 0.0129], ["C", 0.6692, 0.6677, 0.0136], ["C", 0.8357, 0.0032, 0.014], ["C", 0.6711, 0.1715, 0.0145], ["C", 0.8351, 0.5014, 0.0141], ["C", 0.0004, 0.8344, 0.0145], ["C", 0.0059, 0.3351, 0.0121], ["Si", 0.1674, 0.6678, 0.0561], ["Si", 0.3336, 0.0005, 0.0563], ["Si", 0.1679, 0.1677, 0.056], ["Si", 0.3339, 0.5002, 0.0558], ["Si", 0.5004, 0.8335, 0.0567], ["Si", 0.5005, 0.3341, 0.0558], ["Si", 0.6667, 0.6664, 0.0561], ["Si", 0.8334, 0.0005, 0.0565], ["Si", 0.6676, 0.1677, 0.0566], ["Si", 0.8333, 0.5003, 0.0563], ["Si", 0.9999, 0.8331, 0.0565], ["Si", 0.0016, 0.3335, 0.0556], ["C", 0.1667, 0.5, 0.0702], ["C", 0.3333, 0.8333, 0.0702], ["C", 0.1667, 1.0, 0.0702], ["C", 0.3333, 0.3333, 0.0702], ["C", 0.5, 0.6667, 0.0702], ["C", 0.5, 0.1667, 0.0702], ["C", 0.6667, 0.5, 0.0702], ["C", 0.8333, 0.8333, 0.0702], ["C", 0.6667, 1.0, 0.0702], ["C", 0.8333, 0.3333, 0.0702], ["C", 0.0, 0.6667, 0.0702], ["C", 0.0, 0.1667, 0.0702], ["Si", 0.1667, 0.5, 0.1125], ["Si", 0.3333, 0.8333, 0.1125], ["Si", 0.1667, 1.0, 0.1125], ["Si", 0.3333, 0.3333, 0.1125], ["Si", 0.5, 0.6667, 0.1125], ["Si", 0.5, 0.1667, 0.1125], ["Si", 0.6667, 0.5, 0.1125], ["Si", 0.8333, 0.8333, 0.1125], ["Si", 0.6667, 1.0, 0.1125], ["Si", 0.8333, 0.3333, 0.1125], ["Si", 0.0, 0.6667, 0.1125], ["Si", 0.0, 0.1667, 0.1125], ["C", 0.1667, 0.6667, 0.1266], ["C", 0.3333, 0.0, 0.1266], ["C", 0.1667, 0.1667, 0.1266], ["C", 0.3333, 0.5, 0.1266], ["C", 0.5, 0.8333, 0.1266], ["C", 0.5, 0.3333, 0.1266], ["C", 0.6667, 0.6667, 0.1266], ["C", 0.8333, 0.0, 0.1266], ["C", 0.6667, 0.1667, 0.1266], ["C", 0.8333, 0.5, 0.1266], ["C", 0.0, 0.8333, 0.1266], ["C", 0.0, 0.3333, 0.1266], ["Si", 0.1667, 0.6667, 0.1688], ["Si", 0.3333, 0.0, 0.1688], ["Si", 0.1667, 0.1667, 0.1688], ["Si", 0.3333, 0.5, 0.1688], ["Si", 0.5, 0.8333, 0.1688], ["Si", 0.5, 0.3333, 0.1688], ["Si", 0.6667, 0.6667, 0.1688], ["Si", 0.8333, 0.0, 0.1688], ["Si", 0.6667, 0.1667, 0.1688], ["Si", 0.8333, 0.5, 0.1688], ["Si", 0.0, 0.8333, 0.1688], ["Si", 0.0, 0.3333, 0.1688], ["C", 1.0, 0.5, 0.1827], ["C", 0.1667, 0.8333, 0.1827], ["C", 0.0, 0.0, 0.1827], ["C", 0.1667, 0.3333, 0.1827], ["C", 0.3333, 0.6667, 0.1827], ["C", 0.3333, 0.1667, 0.1827], ["C", 0.5, 0.5, 0.1827], ["C", 0.6667, 0.8333, 0.1827], ["C", 0.5, 1.0, 0.1827], ["C", 0.6667, 0.3333, 0.1827], ["C", 0.8333, 0.6667, 0.1827], ["C", 0.8333, 0.1667, 0.1827], ["Si", 1.0, 0.5, 0.2251], ["Si", 0.1667, 0.8333, 0.2251], ["Si", 0.0, 0.0, 0.2251], ["Si", 0.1667, 0.3333, 0.2251], ["Si", 0.3333, 0.6667, 0.2251], ["Si", 0.3333, 0.1667, 0.2251], ["Si", 0.5, 0.5, 0.2251], ["Si", 0.6667, 0.8333, 0.2251], ["Si", 0.5, 1.0, 0.2251], ["Si", 0.6667, 0.3333, 0.2251], ["Si", 0.8333, 0.6667, 0.2251], ["Si", 0.8333, 0.1667, 0.2251], ["C", 0.1667, 0.6667, 0.2392], ["C", 0.3333, 0.0, 0.2392], ["C", 0.1667, 0.1667, 0.2392], ["C", 0.3333, 0.5, 0.2392], ["C", 0.5, 0.8333, 0.2392], ["C", 0.5, 0.3333, 0.2392], ["C", 0.6667, 0.6667, 0.2392], ["C", 0.8333, 0.0, 0.2392], ["C", 0.6667, 0.1667, 0.2392], ["C", 0.8333, 0.5, 0.2392], ["C", 0.0, 0.8333, 0.2392], ["C", 0.0, 0.3333, 0.2392], ["H", 0.1667, 0.6667, 0.2631], ["H", 0.3333, 0.0, 0.2631], ["H", 0.1667, 0.1667, 0.2631], ["H", 0.3333, 0.5, 0.2631], ["H", 0.5, 0.8333, 0.2631], ["H", 0.5, 0.3333, 0.2631], ["H", 0.6667, 0.6667, 0.2631], ["H", 0.8333, 0.0, 0.2631], ["H", 0.6667, 0.1667, 0.2631], ["H", 0.8333, 0.5, 0.2631], ["H", 0.0, 0.8333, 0.2631], ["H", 0.0, 0.3333, 0.2631], ["O", 0.059, 0.709, 0.913], ["N", 0.0124, 0.5234, 0.6537], ["Al", 0.7873, 0.6597, 0.8781], ["O", 0.433, 0.4895, 0.8051], ["N", 0.833, 0.6856, 0.65], ["Al", 0.0617, 0.8474, 0.7334], ["Al", 0.0509, 0.4046, 0.7317], ["O", 0.3274, 0.1675, 0.8381], ["N", 0.9632, 0.6682, 0.8081], ["O", 0.0907, 0.2493, 0.8134], ["Al", 0.1661, 0.009, 0.9474], ["N", 0.4926, 0.854, 0.7012], ["O", 0.3589, 0.5333, 0.908], ["O", 0.5104, 0.5138, 0.9604], ["Al", 0.8393, 0.3531, 0.6735], ["Al", 0.1087, 0.8478, 0.8866], ["Al", 0.9963, 0.0223, 0.8871], ["Al", 0.9942, 0.6867, 0.6682], ["O", 0.8233, 0.1539, 0.9621], ["O", 0.3162, 0.1635, 0.6485], ["N", 0.172, 0.3436, 0.6529], ["O", 0.8651, 0.0086, 0.911], ["N", 0.127, 0.4873, 0.8559], ["O", 0.3606, 0.3981, 0.8549], ["O", 0.838, 0.5103, 0.6957], ["N", 0.8976, 0.7162, 0.75], ["Al", 0.4981, 0.8477, 0.9487], ["N", 0.3195, 0.274, 0.769], ["Al", 0.676, 0.6732, 0.9443], ["N", 0.4403, 0.8425, 0.7568], ["Ta", 0.626, 0.9185, 0.7779], ["N", 0.8303, 0.2648, 0.854], ["Ta", 0.6463, 0.9956, 0.6785], ["O", 0.6542, 0.5234, 0.7638], ["Al", 0.2892, 0.3064, 0.8166], ["O", 0.0016, 0.0013, 0.65], ["Ta", 0.8549, 0.5356, 0.7764], ["O", 0.6647, 0.3202, 0.9624], ["O", 0.4928, 0.347, 0.6966], ["Ta", 0.7249, 0.7157, 0.7412], ["O", 0.8998, 0.5638, 0.8625], ["Al", 0.5398, 0.6343, 0.8297], ["O", 0.7495, 0.5165, 0.9055], ["Al", 0.0147, 0.2906, 0.8515], ["Al", 0.3502, 0.4061, 0.9351], ["Al", 0.4907, 0.2296, 0.9356], ["N", 0.7711, 0.1059, 0.7975], ["O", 0.6033, 0.3056, 0.8595], ["N", 0.7763, 0.9181, 0.7559], ["O", 0.4597, 0.1137, 0.741], ["Al", 0.3862, 0.9287, 0.7232], ["O", 0.8667, 0.3728, 0.9157], ["O", 0.2248, 0.5452, 0.7128], ["Ta", 0.0908, 0.6359, 0.8385], ["Al", 0.7836, 0.3857, 0.8796], ["O", 0.9767, 0.4806, 0.7554], ["O", 0.5879, 0.1732, 0.9143], ["O", 0.355, 0.6912, 0.9645], ["Al", 0.3217, 0.1056, 0.7646], ["O", 0.6813, 0.8543, 0.6493], ["O", 0.506, 0.8547, 0.9112], ["O", 0.5284, 0.0041, 0.6474], ["O", 0.4878, 0.6043, 0.7442], ["Al", 0.8973, 0.7879, 0.8276], ["Ta", 0.9411, 0.1011, 0.7865], ["Al", 0.3918, 0.8079, 0.841], ["Al", 0.4041, 0.6909, 0.7264], ["O", 0.1614, 0.8585, 0.9644], ["N", 0.3355, 0.1666, 0.9608], ["N", 0.7122, 0.6971, 0.6994], ["O", 0.8421, 0.1884, 0.6499], ["O", 0.0451, 0.2453, 0.7505], ["N", 0.951, 0.8445, 0.8678], ["Ta", 0.9111, 0.5661, 0.9341], ["Al", 0.185, 0.0094, 0.6744], ["O", 0.5175, 0.0053, 0.9654], ["O", 0.6649, 0.6932, 0.9049], ["N", 0.1747, 0.18, 0.6963], ["N", 0.6889, 0.3643, 0.6504], ["O", 0.2067, 0.8165, 0.7407], ["Ta", 0.6822, 0.2129, 0.8266], ["Al", 0.4347, 0.2934, 0.8694], ["O", 0.8395, 0.014, 0.6902], ["O", 0.0034, 0.0079, 0.9644], ["O", 0.4224, 0.3137, 0.9097], ["N", 0.2548, 0.7062, 0.8105], ["Al", 0.3259, 0.314, 0.6706], ["N", 0.8268, 0.6571, 0.9604], ["Al", 0.0102, 0.1824, 0.6768], ["O", 0.4897, 0.4779, 0.6502], ["Al", 0.8285, 0.8479, 0.6715], ["O", 0.2039, 0.3473, 0.9608], ["N", 0.4506, 0.6895, 0.8577], ["O", 0.32, 0.6535, 0.6504], ["Al", 0.2753, 0.8086, 0.7777], ["O", 0.0725, 0.1906, 0.871], ["O", 0.6672, 0.1801, 0.6952], ["Al", 0.5035, 0.1886, 0.7032], ["Al", 0.5148, 0.7148, 0.896], ["O", 0.037, 0.8438, 0.6942], ["O", 0.9767, 0.327, 0.6963], ["O", 0.7092, 0.6574, 0.8411], ["Al", 0.7355, 0.226, 0.9374], ["O", 0.5923, 0.7845, 0.8061], ["N", 0.7286, 0.3572, 0.7982], ["O", 0.1535, 0.843, 0.6486], ["O", 0.4925, 0.0039, 0.8315], ["Al", 0.3188, 0.0009, 0.8313], ["Al", 0.4677, 0.4608, 0.7681], ["Al", 0.2946, 0.5088, 0.8702], ["O", 0.9381, 0.9471, 0.8069], ["Al", 0.1754, 0.1979, 0.7367], ["O", 0.1359, 0.0224, 0.7491], ["Al", 0.1726, 0.5093, 0.6699], ["Al", 0.8422, 0.0005, 0.9477], ["N", 0.2275, 0.8377, 0.8576], ["Ta", 0.6772, 0.5102, 0.676], ["O", 0.2897, 0.9765, 0.7923], ["O", 0.9972, 0.5109, 0.9648], ["O", 0.3429, 0.0211, 0.6934], ["O", 0.1421, 0.0033, 0.9085], ["N", 0.6723, 0.8362, 0.9615]]}, "structure_after_r2scan": {"lattice_angstrom": [[9.228, 5.328, 0.0], [-9.228, 5.328, 0.0], [0.0, 0.0, 44.748]], "sites_fractional": [["Si", 0.0003, 0.5046, 0.6144], ["Si", 0.1665, 0.8354, 0.611], ["Si", 0.9984, 0.9991, 0.612], ["Si", 0.1656, 0.3341, 0.614], ["Si", 0.3297, 0.6633, 0.6141], ["Si", 0.3305, 0.1644, 0.6114], ["Si", 0.4945, 0.4944, 0.6129], ["Si", 0.6641, 0.8329, 0.6119], ["Si", 0.5032, 0.9994, 0.6115], ["Si", 0.6675, 0.3348, 0.6123], ["Si", 0.8307, 0.6665, 0.6117], ["Si", 0.8334, 0.1702, 0.6125], ["C", 0.1664, 0.6681, 0.5988], ["C", 0.335, 0.0003, 0.5986], ["C", 0.1642, 0.1665, 0.5985], ["C", 0.3319, 0.4987, 0.5989], ["C", 0.497, 0.8296, 0.5986], ["C", 0.498, 0.3311, 0.5984], ["C", 0.6621, 0.6643, 0.5991], ["C", 0.8324, 0.0013, 0.5988], ["C", 0.6673, 0.1678, 0.598], ["C", 0.8345, 0.5019, 0.5982], ["C", 0.9984, 0.8341, 0.5976], ["C", 0.0003, 0.3366, 0.5995], ["Si", 0.1663, 0.6664, 0.5565], ["Si", 0.3339, 0.0001, 0.556], ["Si", 0.1659, 0.1669, 0.5563], ["Si", 0.3331, 0.4996, 0.5566], ["Si", 0.499, 0.8318, 0.5563], ["Si", 0.4996, 0.3329, 0.5562], ["Si", 0.6652, 0.6657, 0.5564], ["Si", 0.8333, 0.0005, 0.5563], ["Si", 0.6671, 0.1672, 0.5561], ["Si", 0.8342, 0.5004, 0.5563], ["Si", 0.9994, 0.8333, 0.5558], ["Si", 0.0002, 0.3344, 0.5568], ["C", 0.1667, 0.5, 0.5422], ["C", 0.3333, 0.8333, 0.5422], ["C", 0.1667, 1.0, 0.5422], ["C", 0.3333, 0.3333, 0.5422], ["C", 0.5, 0.6667, 0.5422], ["C", 0.5, 0.1667, 0.5422], ["C", 0.6667, 0.5, 0.5422], ["C", 0.8333, 0.8333, 0.5422], ["C", 0.6667, 1.0, 0.5422], ["C", 0.8333, 0.3333, 0.5422], ["C", 0.0, 0.6667, 0.5422], ["C", 0.0, 0.1667, 0.5422], ["Si", 0.1667, 0.5, 0.4999], ["Si", 0.3333, 0.8333, 0.4999], ["Si", 0.1667, 1.0, 0.4999], ["Si", 0.3333, 0.3333, 0.4999], ["Si", 0.5, 0.6667, 0.4999], ["Si", 0.5, 0.1667, 0.4999], ["Si", 0.6667, 0.5, 0.4999], ["Si", 0.8333, 0.8333, 0.4999], ["Si", 0.6667, 1.0, 0.4999], ["Si", 0.8333, 0.3333, 0.4999], ["Si", 0.0, 0.6667, 0.4999], ["Si", 0.0, 0.1667, 0.4999], ["C", 0.1667, 0.6667, 0.4858], ["C", 0.3333, 0.0, 0.4858], ["C", 0.1667, 0.1667, 0.4858], ["C", 0.3333, 0.5, 0.4858], ["C", 0.5, 0.8333, 0.4858], ["C", 0.5, 0.3333, 0.4858], ["C", 0.6667, 0.6667, 0.4858], ["C", 0.8333, 0.0, 0.4858], ["C", 0.6667, 0.1667, 0.4858], ["C", 0.8333, 0.5, 0.4858], ["C", 0.0, 0.8333, 0.4858], ["C", 0.0, 0.3333, 0.4858], ["Si", 0.1667, 0.6667, 0.4436], ["Si", 0.3333, 0.0, 0.4436], ["Si", 0.1667, 0.1667, 0.4436], ["Si", 0.3333, 0.5, 0.4436], ["Si", 0.5, 0.8333, 0.4436], ["Si", 0.5, 0.3333, 0.4436], ["Si", 0.6667, 0.6667, 0.4436], ["Si", 0.8333, 0.0, 0.4436], ["Si", 0.6667, 0.1667, 0.4436], ["Si", 0.8333, 0.5, 0.4436], ["Si", 0.0, 0.8333, 0.4436], ["Si", 0.0, 0.3333, 0.4436], ["C", 1.0, 0.5, 0.4297], ["C", 0.1667, 0.8333, 0.4297], ["C", 0.0, 0.0, 0.4297], ["C", 0.1667, 0.3333, 0.4297], ["C", 0.3333, 0.6667, 0.4297], ["C", 0.3333, 0.1667, 0.4297], ["C", 0.5, 0.5, 0.4297], ["C", 0.6667, 0.8333, 0.4297], ["C", 0.5, 1.0, 0.4297], ["C", 0.6667, 0.3333, 0.4297], ["C", 0.8333, 0.6667, 0.4297], ["C", 0.8333, 0.1667, 0.4297], ["Si", 1.0, 0.5, 0.3873], ["Si", 0.1667, 0.8333, 0.3873], ["Si", 0.0, 0.0, 0.3873], ["Si", 0.1667, 0.3333, 0.3873], ["Si", 0.3333, 0.6667, 0.3873], ["Si", 0.3333, 0.1667, 0.3873], ["Si", 0.5, 0.5, 0.3873], ["Si", 0.6667, 0.8333, 0.3873], ["Si", 0.5, 1.0, 0.3873], ["Si", 0.6667, 0.3333, 0.3873], ["Si", 0.8333, 0.6667, 0.3873], ["Si", 0.8333, 0.1667, 0.3873], ["C", 0.1667, 0.6667, 0.3732], ["C", 0.3333, 0.0, 0.3732], ["C", 0.1667, 0.1667, 0.3732], ["C", 0.3333, 0.5, 0.3732], ["C", 0.5, 0.8333, 0.3732], ["C", 0.5, 0.3333, 0.3732], ["C", 0.6667, 0.6667, 0.3732], ["C", 0.8333, 0.0, 0.3732], ["C", 0.6667, 0.1667, 0.3732], ["C", 0.8333, 0.5, 0.3732], ["C", 0.0, 0.8333, 0.3732], ["C", 0.0, 0.3333, 0.3732], ["H", 0.1667, 0.6667, 0.3493], ["H", 0.3333, 0.0, 0.3493], ["H", 0.1667, 0.1667, 0.3493], ["H", 0.3333, 0.5, 0.3493], ["H", 0.5, 0.8333, 0.3493], ["H", 0.5, 0.3333, 0.3493], ["H", 0.6667, 0.6667, 0.3493], ["H", 0.8333, 0.0, 0.3493], ["H", 0.6667, 0.1667, 0.3493], ["H", 0.8333, 0.5, 0.3493], ["H", 0.0, 0.8333, 0.3493], ["H", 0.0, 0.3333, 0.3493], ["Si", 0.0009, 0.5003, 0.0007], ["Si", 0.1673, 0.8363, 0.9997], ["Si", 0.0016, 0.9997, 0.002], ["Si", 0.1726, 0.3339, 0.9973], ["Si", 0.3341, 0.6682, 0.0002], ["Si", 0.3345, 0.1656, 0.9987], ["Si", 0.4989, 0.4996, 0.9994], ["Si", 0.6648, 0.8302, 0.0008], ["Si", 0.5009, 0.9991, 0.0015], ["Si", 0.6668, 0.3313, 0.9998], ["Si", 0.8333, 0.6635, 0.9988], ["Si", 0.8325, 0.1661, 0.0005], ["C", 0.1666, 0.6678, 0.0136], ["C", 0.335, 0.0008, 0.0143], ["C", 0.1686, 0.167, 0.0137], ["C", 0.334, 0.4999, 0.0135], ["C", 0.5013, 0.8331, 0.0154], ["C", 0.5009, 0.3338, 0.0128], ["C", 0.6664, 0.6641, 0.0136], ["C", 0.8334, 0.9999, 0.0139], ["C", 0.6683, 0.1676, 0.0144], ["C", 0.8326, 0.4979, 0.0139], ["C", 0.9979, 0.8312, 0.0143], ["C", 0.0028, 0.3321, 0.0123], ["Si", 0.1668, 0.6673, 0.056], ["Si", 0.3333, 0.0001, 0.0562], ["Si", 0.1675, 0.1671, 0.056], ["Si", 0.3334, 0.4997, 0.0558], ["Si", 0.5, 0.833, 0.0567], ["Si", 0.5, 0.3333, 0.0558], ["Si", 0.6663, 0.6658, 0.056], ["Si", 0.8331, 1.0, 0.0565], ["Si", 0.6672, 0.1671, 0.0565], ["Si", 0.8328, 0.4997, 0.0561], ["Si", 0.9994, 0.8324, 0.0562], ["Si", 0.0009, 0.3329, 0.0556], ["C", 0.1667, 0.5, 0.0702], ["C", 0.3333, 0.8333, 0.0702], ["C", 0.1667, 1.0, 0.0702], ["C", 0.3333, 0.3333, 0.0702], ["C", 0.5, 0.6667, 0.0702], ["C", 0.5, 0.1667, 0.0702], ["C", 0.6667, 0.5, 0.0702], ["C", 0.8333, 0.8333, 0.0702], ["C", 0.6667, 1.0, 0.0702], ["C", 0.8333, 0.3333, 0.0702], ["C", 0.0, 0.6667, 0.0702], ["C", 0.0, 0.1667, 0.0702], ["Si", 0.1667, 0.5, 0.1125], ["Si", 0.3333, 0.8333, 0.1125], ["Si", 0.1667, 1.0, 0.1125], ["Si", 0.3333, 0.3333, 0.1125], ["Si", 0.5, 0.6667, 0.1125], ["Si", 0.5, 0.1667, 0.1125], ["Si", 0.6667, 0.5, 0.1125], ["Si", 0.8333, 0.8333, 0.1125], ["Si", 0.6667, 1.0, 0.1125], ["Si", 0.8333, 0.3333, 0.1125], ["Si", 0.0, 0.6667, 0.1125], ["Si", 0.0, 0.1667, 0.1125], ["C", 0.1667, 0.6667, 0.1266], ["C", 0.3333, 0.0, 0.1266], ["C", 0.1667, 0.1667, 0.1266], ["C", 0.3333, 0.5, 0.1266], ["C", 0.5, 0.8333, 0.1266], ["C", 0.5, 0.3333, 0.1266], ["C", 0.6667, 0.6667, 0.1266], ["C", 0.8333, 0.0, 0.1266], ["C", 0.6667, 0.1667, 0.1266], ["C", 0.8333, 0.5, 0.1266], ["C", 0.0, 0.8333, 0.1266], ["C", 0.0, 0.3333, 0.1266], ["Si", 0.1667, 0.6667, 0.1688], ["Si", 0.3333, 0.0, 0.1688], ["Si", 0.1667, 0.1667, 0.1688], ["Si", 0.3333, 0.5, 0.1688], ["Si", 0.5, 0.8333, 0.1688], ["Si", 0.5, 0.3333, 0.1688], ["Si", 0.6667, 0.6667, 0.1688], ["Si", 0.8333, 0.0, 0.1688], ["Si", 0.6667, 0.1667, 0.1688], ["Si", 0.8333, 0.5, 0.1688], ["Si", 0.0, 0.8333, 0.1688], ["Si", 0.0, 0.3333, 0.1688], ["C", 1.0, 0.5, 0.1827], ["C", 0.1667, 0.8333, 0.1827], ["C", 0.0, 0.0, 0.1827], ["C", 0.1667, 0.3333, 0.1827], ["C", 0.3333, 0.6667, 0.1827], ["C", 0.3333, 0.1667, 0.1827], ["C", 0.5, 0.5, 0.1827], ["C", 0.6667, 0.8333, 0.1827], ["C", 0.5, 1.0, 0.1827], ["C", 0.6667, 0.3333, 0.1827], ["C", 0.8333, 0.6667, 0.1827], ["C", 0.8333, 0.1667, 0.1827], ["Si", 1.0, 0.5, 0.2251], ["Si", 0.1667, 0.8333, 0.2251], ["Si", 0.0, 0.0, 0.2251], ["Si", 0.1667, 0.3333, 0.2251], ["Si", 0.3333, 0.6667, 0.2251], ["Si", 0.3333, 0.1667, 0.2251], ["Si", 0.5, 0.5, 0.2251], ["Si", 0.6667, 0.8333, 0.2251], ["Si", 0.5, 1.0, 0.2251], ["Si", 0.6667, 0.3333, 0.2251], ["Si", 0.8333, 0.6667, 0.2251], ["Si", 0.8333, 0.1667, 0.2251], ["C", 0.1667, 0.6667, 0.2392], ["C", 0.3333, 0.0, 0.2392], ["C", 0.1667, 0.1667, 0.2392], ["C", 0.3333, 0.5, 0.2392], ["C", 0.5, 0.8333, 0.2392], ["C", 0.5, 0.3333, 0.2392], ["C", 0.6667, 0.6667, 0.2392], ["C", 0.8333, 0.0, 0.2392], ["C", 0.6667, 0.1667, 0.2392], ["C", 0.8333, 0.5, 0.2392], ["C", 0.0, 0.8333, 0.2392], ["C", 0.0, 0.3333, 0.2392], ["H", 0.1667, 0.6667, 0.2631], ["H", 0.3333, 0.0, 0.2631], ["H", 0.1667, 0.1667, 0.2631], ["H", 0.3333, 0.5, 0.2631], ["H", 0.5, 0.8333, 0.2631], ["H", 0.5, 0.3333, 0.2631], ["H", 0.6667, 0.6667, 0.2631], ["H", 0.8333, 0.0, 0.2631], ["H", 0.6667, 0.1667, 0.2631], ["H", 0.8333, 0.5, 0.2631], ["H", 0.0, 0.8333, 0.2631], ["H", 0.0, 0.3333, 0.2631], ["O", 0.0472, 0.6953, 0.9133], ["N", 0.0061, 0.5167, 0.6545], ["Al", 0.7689, 0.6461, 0.8787], ["O", 0.425, 0.4667, 0.8048], ["N", 0.8304, 0.6749, 0.6504], ["Al", 0.049, 0.8271, 0.7329], ["Al", 0.0416, 0.3853, 0.7316], ["O", 0.3221, 0.1442, 0.8369], ["N", 0.9547, 0.6497, 0.8072], ["O", 0.0804, 0.2289, 0.813], ["Al", 0.1599, 0.0038, 0.9468], ["N", 0.4837, 0.8374, 0.701], ["O", 0.3462, 0.5079, 0.9087], ["O", 0.5032, 0.5048, 0.9608], ["Al", 0.8288, 0.3364, 0.6741], ["Al", 0.0913, 0.8307, 0.8865], ["Al", 0.9802, 0.0041, 0.8871], ["Al", 0.9999, 0.6885, 0.666], ["O", 0.8197, 0.1472, 0.9622], ["O", 0.3111, 0.1555, 0.6483], ["N", 0.1661, 0.334, 0.653], ["O", 0.8526, 0.9959, 0.9112], ["N", 0.1174, 0.4673, 0.8563], ["O", 0.3455, 0.3705, 0.8545], ["O", 0.8066, 0.4704, 0.6987], ["N", 0.8845, 0.6929, 0.749], ["Al", 0.4924, 0.8399, 0.9485], ["N", 0.306, 0.2507, 0.769], ["Al", 0.6667, 0.6646, 0.945], ["N", 0.4269, 0.8204, 0.7563], ["Ta", 0.6119, 0.901, 0.7779], ["N", 0.819, 0.2453, 0.8532], ["Ta", 0.6369, 0.98, 0.6787], ["O", 0.644, 0.5011, 0.7638], ["Al", 0.2798, 0.2824, 0.8164], ["O", 0.9951, 0.9939, 0.6499], ["Ta", 0.847, 0.517, 0.7759], ["O", 0.6617, 0.3131, 0.962], ["O", 0.4824, 0.3307, 0.6966], ["Ta", 0.71, 0.6896, 0.7406], ["O", 0.8947, 0.5458, 0.8611], ["Al", 0.5278, 0.6071, 0.8302], ["O", 0.7416, 0.502, 0.9041], ["Al", 0.0022, 0.2724, 0.8512], ["Al", 0.3416, 0.3833, 0.9363], ["Al", 0.4859, 0.2173, 0.9355], ["N", 0.7626, 0.0871, 0.7967], ["O", 0.5948, 0.2861, 0.8591], ["N", 0.7525, 0.885, 0.7567], ["O", 0.4475, 0.093, 0.7415], ["Al", 0.3752, 0.9101, 0.7229], ["O", 0.8588, 0.3587, 0.9149], ["O", 0.2167, 0.5285, 0.7124], ["Ta", 0.0863, 0.6197, 0.8394], ["Al", 0.7781, 0.3709, 0.8785], ["O", 0.9716, 0.4622, 0.7561], ["O", 0.5805, 0.1567, 0.9147], ["O", 0.3496, 0.686, 0.9646], ["Al", 0.3071, 0.0815, 0.765], ["O", 0.6753, 0.8435, 0.649], ["O", 0.4931, 0.8353, 0.9112], ["O", 0.5229, 0.9946, 0.6474], ["O", 0.4737, 0.5784, 0.7436], ["Al", 0.8895, 0.7658, 0.8279], ["Ta", 0.9328, 0.0819, 0.7869], ["Al", 0.4086, 0.7766, 0.8326], ["Al", 0.3962, 0.6733, 0.7263], ["O", 0.1608, 0.8576, 0.9641], ["N", 0.3297, 0.1666, 0.96], ["N", 0.7029, 0.6826, 0.6988], ["O", 0.838, 0.179, 0.6499], ["O", 0.0323, 0.2229, 0.7501], ["N", 0.9314, 0.8257, 0.8684], ["Ta", 0.8988, 0.5518, 0.9338], ["Al", 0.1817, 0.0022, 0.6744], ["O", 0.5133, 0.9982, 0.9653], ["O", 0.6504, 0.6761, 0.9055], ["N", 0.1673, 0.1655, 0.696], ["N", 0.6855, 0.3537, 0.6499], ["O", 0.1942, 0.7964, 0.7395], ["Ta", 0.669, 0.193, 0.8262], ["Al", 0.4244, 0.2699, 0.8688], ["O", 0.8311, 0.9995, 0.6904], ["O", 0.9993, 0.0032, 0.9642], ["O", 0.4161, 0.2958, 0.9088], ["N", 0.243, 0.6815, 0.8092], ["Al", 0.3202, 0.3042, 0.6708], ["N", 0.8185, 0.6475, 0.9601], ["Al", 0.0019, 0.1689, 0.6762], ["O", 0.4842, 0.4673, 0.6502], ["Al", 0.8211, 0.835, 0.6714], ["O", 0.1955, 0.3392, 0.9613], ["N", 0.4364, 0.6595, 0.8582], ["O", 0.3121, 0.6436, 0.6501], ["Al", 0.2576, 0.7835, 0.7766], ["O", 0.0576, 0.1696, 0.8702], ["O", 0.6568, 0.1629, 0.6954], ["Al", 0.495, 0.1734, 0.7042], ["Al", 0.4954, 0.6915, 0.8967], ["O", 0.0315, 0.8322, 0.6937], ["O", 0.9672, 0.311, 0.6964], ["O", 0.6986, 0.636, 0.8405], ["Al", 0.7304, 0.215, 0.9373], ["O", 0.5559, 0.7666, 0.809], ["N", 0.7178, 0.3357, 0.7977], ["O", 0.1537, 0.8416, 0.6478], ["O", 0.4814, 0.9753, 0.829], ["Al", 0.3068, 0.9712, 0.8309], ["Al", 0.4566, 0.4364, 0.7678], ["Al", 0.2811, 0.4815, 0.871], ["O", 0.9236, 0.9234, 0.8068], ["Al", 0.1637, 0.1773, 0.7365], ["O", 0.121, 0.0011, 0.7489], ["Al", 0.1668, 0.4994, 0.67], ["Al", 0.8366, 0.9928, 0.948], ["N", 0.2019, 0.8184, 0.8568], ["Ta", 0.6705, 0.4935, 0.6765], ["O", 0.2732, 0.9499, 0.7918], ["O", 0.9891, 0.5008, 0.9644], ["O", 0.3363, 0.0074, 0.6933], ["O", 0.1284, 0.9889, 0.9081], ["N", 0.6666, 0.8295, 0.9616]]}, "definitions": "The barrier for holes is the channel's valence edge less the insulator's, and that for electrons is the insulator's conduction edge less the channel's. By our own rule, the glass's valence edge passes over one filled level for every 20 anions, which in oxides usually puts it 0.2 to 0.7 eV under the highest, and with nitrogen can put it further. Its conduction edge passes over up to as many empty levels that are spread over fewer than ten atoms.", "run_times": ["r²SCAN and HSE06 on the channel's crystal (8 atoms): 8 s on 16 vCPUs (Intel Xeon).", "melt, quench and vibrations of the glass with PET-MAD, 6 runs (124 atoms): 1,447 to 2,969 s each on 4 vCPUs (AMD EPYC, Intel Xeon).", "r²SCAN relaxation of the glass in the DFT code, 6 runs (124 atoms): 141 to 266 s each on 16 vCPUs (AMD EPYC, Intel Xeon).", "levels of the glass in the DFT code, once with HSE06 and twice with dielectric-dependent PBE0, 6 runs (124 atoms): 169 to 271 s each on 16 vCPUs (AMD EPYC).", "melt and quench of the insulator on the channel with PET-MAD, 10 runs (290 atoms): 763 to 2,553 s each on 16 vCPUs (AMD EPYC, Intel Xeon).", "r²SCAN relaxation of the stack in the DFT code, 10 runs (386 atoms): 167 to 504 s each on 16 vCPUs (AMD EPYC, Intel Xeon)."]}